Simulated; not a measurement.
{"formula": "PbInTiI6", "space_group": "P1", "property": "band gap", "method": {"name": "HSE06, without phonons or spin–orbit coupling, but for the values that name the coupling", "program": "dft", "known_error": "In our tests on 44 magnetic insulators of 3d metals, HSE06 missed the measured gap, mostly an edge of absorption, by 0.7 eV on average, and was usually too wide."}, "notes": ["HSE06's band edges were sought on its k-mesh, at points where the ground state's bands lie at or near their edges, and where its own levels pointed to a narrower gap. So a place that symmetry doesn't fix is usually taken from those bands, and is only rough.", "HSE06 can hold up moments and open a false gap in a compound that is really a metal, as many with one d electron or a mixed valence are.", "That is with the moments along c, and is only an estimate, since a magnet's band edges may be other states in the two methods.", "Coordinates of k are in the reciprocal axes of the conventional cell.", "The remaining notes are on the crystal's structure and ground state.", "r²SCAN+U+rVV10 can choose the wrong magnetic order, or give one to a crystal that really has none.", "A U can give moments to a compound with one d electron that really has none, as it does the metal SrVO₃, and VO₂, whose ions really pair.", "With a U, an order of the d orbitals can distort a crystal far more than it really does."], "caution": "The crystal's structure or ground state is in some doubt; see the notes after the results.", "values": {"band_gap_eV": 1.96, "gap_type": "direct", "valence_top_at": "near k = (0.47, 0.15, −0.16)", "conduction_bottom_at": "near k = (0.47, 0.15, −0.16)", "least_direct_gap_eV": 1.96, "band_gap_with_spin_orbit_eV": 1.89, "sizes_of_the_largest_moments_within_atomic_spheres_μB": {"Ti": 0.93}}, "structure": {"cell": {"a": 6.803, "b": 7.751, "c": 7.766, "alpha": 119.14, "beta": 90.02, "gamma": 90.52}, "sites": [["Pb", "1a", 0, 0, 0], ["In", "1a", 0.45, 0.6807, 0.3359], ["Ti", "1a", 0.0516, 0.3421, 0.6677], ["I", "1a", 0.302, 0.2661, 0.9121], ["I", "1a", 0.3045, 0.67, 0.7468], ["I", "1a", 0.3053, 0.0952, 0.3447], ["I", "1a", 0.821, 0.008, 0.6143], ["I", "1a", 0.8214, 0.607, 0.9923], ["I", "1a", 0.8268, 0.3935, 0.3981]], "relaxed_in": "r²SCAN+U+rVV10 (U = 1.4 eV on Ti)", "starting_structure": "a calculated one from the Alexandria database"}, "ground_state": {"method": "r²SCAN+U+rVV10", "program": "dft", "energy_above_hull_meV_per_atom": 56, "band_gap_eV": 1.33, "band_gap_with_spin_orbit_eV": 1.25, "magnetic_order": "ferromagnetic", "kind_of_order_is_decided_in_this_method": false}, "notes_on_the_results": {"notes": ["Both edges belong to the majority spin.", "The conduction bands are as low at Γ, to within 0.01 eV.", "The gap with spin–orbit coupling is HSE06's, less the 0.07 eV that the coupling takes from the gap in r²SCAN+U+rVV10 on this structure.", "The remaining notes are on the crystal's structure and ground state.", "The crystal's relaxation moved far from the starting structure.", "The crystal's relaxation began in space group P312 with 9 atoms in the primitive cell, and didn't keep that symmetry.", "The magnetic order is undecided, since the lowest states are too close to rank with confidence.", "The gap depends on the order: in r²SCAN+U+rVV10 and on the same k-points, another state, with opposed spins and no net moment, has a gap that is 0.06 eV wider."]}, "run_times": {"this_property": ["HSE06 single point with band energies (9 atoms, 3×3×3 k-mesh, bands at 10 k-points, spin-polarised): 2.1 min on 16 vCPUs (Intel Xeon)."]}}